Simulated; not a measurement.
{"formula": "Nb6MoRu5", "space_group": "Immm", "property": "optical response and colour of a metal", "method": {"name": "r²SCAN", "program": "dft", "known_error": "In our tests on 21 metals, its reflectance near 633 nm missed the measured one by 4 percentage points in the median, but by 19 to 28 in copper, TiN and AuAl₂, and in an earlier test by 38 in VN."}, "notes": ["The spectrum is that of independent particles, without local fields or spin–orbit coupling. The free electrons' damping isn't calculated, but taken as 0.1 eV. The transitions between bands are smeared by 0.1 eV, and their lifetimes, which would smooth peaks and dips, are left out.", "A reflectance is a flat surface's at normal incidence, and the colour is that of its mirror reflection in daylight. They and ε are means over polarisations. The film is free-standing and has that mean ε, and the sunlight is AM1.5G. The sphere is far smaller than the wavelength, and a value for a range is a mean over photon energy. The dip is the lowest clear local minimum from 390 to 750 nm, and its place is only rough.", "The lowest plasmon is taken as the first energy at which ε₁ rises through zero with an ε₂ under 2, or under 5 if that zero is sharp. The strongest peak of energy loss can lie far higher. Over 8 eV ε₁ often grazes zero, so the plasmon can be many eV wide, and another zero could have counted. Its energy hasn't been tested against measurement."], "values": {"unscreened_plasma_energy_of_free_electrons_eV": 3.84, "least_unscreened_plasma_energy_over_polarisations_eV": 3.34, "polarisation_of_plasmon_and_onset": "along a", "lowest_plasmon_eV": 10.58, "interband_onset_eV": null, "reflectance_percent": {"450 nm": 63, "550 nm": 60, "633 nm": 58, "650 nm": 58}, "permittivity_at_633_nm": {"ε1": 12, "ε2": 34}, "dip_in_reflectance": {"wavelength_nm": 730, "reflectance_percent": 56}, "interband_ε2": {"0.5 eV": 115, "0.75 eV": 65, "1 eV": 40, "1.25 eV": 31, "1.5 eV": 29, "2 eV": 34, "3 eV": 28, "5 eV": 19}, "colour_CIELAB": {"L*": 82, "a*": -2, "b*": -2, "C*": 3}, "sunlight_absorbed_by_an_opaque_piece_percent": 37, "daylight_through_a_10_nm_film_percent": 11, "width_of_hyperbolic_range_eV": 0.0, "absorption_of_a_small_sphere_in_water_um2_per_um3": {"400 to 700 nm": 7.4, "700 to 1350 nm": 4.1}, "mean_interband_ε2_from_800_to_2500_nm": 50}, "structure": {"cell": {"a": 4.428, "b": 6.453, "c": 13.343}, "sites": [["Nb", "4g", 0, 0.2439, 0], ["Nb", "8l", 0, 0.2543, 0.3352], ["Mo", "2b", 0, 0.5, 0.5], ["Ru", "2c", 0.5, 0.5, 0], ["Ru", "4i", 0, 0, 0.1752], ["Ru", "4j", 0.5, 0, 0.3372]], "relaxed_in": "r²SCAN", "starting_structure": "a calculated one from the Alexandria database"}, "ground_state": {"method": "r²SCAN", "program": "dft", "energy_above_hull_meV_per_atom": 47, "magnetic_order": "none"}, "notes_on_the_results": {"notes": ["The free electrons' plasma energy is 3.84 eV (4.2 along a, 3.9 along b and 3.3 along c). The plasmon is given for light polarised along a, where the crystal conducts best. That polarisation's ε₁ first rises through zero at 1.30 eV, but with an ε₂ of 28 that is too damped to count as a plasmon. The lowest zero that is sharp, or has little loss, is the plasmon at 10.58 eV.", "Up to 8 eV, the mean ε₂ of the transitions between bands has a local peak of 39 at 2.4 eV. For light polarised along a, the ε₂ of the transitions between bands is already over 1 at 0.3 eV, the lowest energy that is looked at, so no onset is given. A clear window, in which it stays under 1 just above the plasmon, is looked for only where the plasmon lies under 5 eV.", "The absorption of a small sphere of it in water has no strong, clear peak between 0.5 and 5 eV, but rises to 27 μm² per μm³ by 5 eV. The sphere's plasmon needs ε₁ near −3.5 and a small ε₂.", "From 2.49 eV to 2.62 eV, ε₁ is negative for one polarisation and positive for another, and that is the widest of several such stretches. But to count as hyperbolic it has to be larger in size than ε₂ in both, and no such range is 0.05 eV wide. Within that stretch it comes nearest at 2.55 eV, where ε is −1.3 + 37i along a, 1.4 + 38i along b and 1.1 + 35i along c."]}, "run_times": {"this_property": ["r²SCAN single point with independent-particle optics (12 atoms, 320 k-points, 160-point k-mesh for the optics, 206 bands, k·p interpolation between the k-points): 2.3 min on 4 vCPUs (AMD EPYC)."]}}